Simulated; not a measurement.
{"formula": "Hg2GeO4", "space_group": "Fddd", "property": "infrared spectrum", "method": {"name": "r²SCAN, from the harmonic vibrations at Γ and the Born charges", "program": "dft", "known_error": "In our tests of r²SCAN on 200 measured infrared and Raman lines of 41 crystals, half of the frequencies were within 1.6% and nine in ten within 7%, soft ones worst, but no intensity was compared with a measurement."}, "notes": ["By symmetry, the optical modes are 4Ag + 6B1g + 5B2g + 6B3g, seen in Raman spectra alone; 5B1u + 4B2u + 5B3u, seen in infrared spectra alone; and 4Au, seen in neither.", "Only a few kinds of bond are examined in naming a mode's motion, so it may also stretch others.", "The lines are at their harmonic, transverse frequencies. Stability away from Γ wasn't calculated. Intensities are areas, averaged over directions and for a mole of the formula as it's written. A relative one has the largest as 100, and is null where symmetry forbids the line. Brackets give the direction of the field that is absorbed. Only the main shares of the kinetic energy are given.", "The values leave out spin–orbit coupling.", "The remaining notes are on the crystal's structure and ground state.", "The gap in r²SCAN is typically 20 to 30% too narrow, by our tests."], "structure": {"origin_choice": 2, "cell": {"a": 6.686, "b": 10.81, "c": 11.49}, "sites": [["Hg", "16f", 0.125, 0.4481, 0.125], ["Ge", "8a", 0.125, 0.125, 0.125], ["O", "32h", 0.0191, 0.272, 0.4589]], "relaxed_in": "r²SCAN", "starting_structure": "a measured one from the Crystallography Open Database"}, "values": {"infrared_active_lines": 14, "strongest_line_cm-1": 706, "its_intensity_km_per_mol": 1352, "total_intensity_km_per_mol": 3876, "highest_polar_longitudinal_frequency_cm-1": 797, "lines": [{"frequency_cm-1": 49, "symmetry": "B1g", "relative_intensity": null, "raman_active": true, "kinetic_energy": "Hg 77%"}, {"frequency_cm-1": 52, "symmetry": "B3u (∥ a)", "relative_intensity": 1, "raman_active": false, "kinetic_energy": "Hg 83%"}, {"frequency_cm-1": 57, "symmetry": "B3g", "relative_intensity": null, "raman_active": true, "kinetic_energy": "Hg 88%"}, {"frequency_cm-1": 60, "symmetry": "B2g", "relative_intensity": null, "raman_active": true, "kinetic_energy": "Hg 97%"}, {"frequency_cm-1": 63, "symmetry": "Ag", "relative_intensity": null, "raman_active": true, "kinetic_energy": "Hg 100%"}, {"frequency_cm-1": 63, "symmetry": "B1u (∥ c)", "relative_intensity": 0, "raman_active": false, "kinetic_energy": "Hg 92%"}, {"frequency_cm-1": 67, "symmetry": "Au", "relative_intensity": null, "raman_active": false, "kinetic_energy": "Hg 100%"}, {"frequency_cm-1": 84, "symmetry": "B3g", "relative_intensity": null, "raman_active": true, "kinetic_energy": "Hg 88%"}, {"frequency_cm-1": 90, "symmetry": "B1g", "relative_intensity": null, "raman_active": true, "kinetic_energy": "Hg 93%"}, {"frequency_cm-1": 115, "symmetry": "B2u (∥ b)", "relative_intensity": 8, "raman_active": false, "kinetic_energy": "O 41%, Ge 35%, Hg 24%", "motion": "shifts GeO₄ groups"}, {"frequency_cm-1": 133, "symmetry": "B1g", "relative_intensity": null, "raman_active": true, "kinetic_energy": "O 88%", "motion": "turns GeO₄ groups"}, {"frequency_cm-1": 137, "symmetry": "B2g", "relative_intensity": null, "raman_active": true, "kinetic_energy": "O 89%", "motion": "turns GeO₄ groups"}, {"frequency_cm-1": 140, "symmetry": "B3u (∥ a)", "relative_intensity": 13, "raman_active": false, "kinetic_energy": "O 51%, Hg 26%, Ge 23%", "motion": "shifts GeO₄ groups"}, {"frequency_cm-1": 153, "symmetry": "B3g", "relative_intensity": null, "raman_active": true, "kinetic_energy": "Ge 51%, O 40%", "motion": "shifts GeO₄ groups"}, {"frequency_cm-1": 154, "symmetry": "B2g", "relative_intensity": null, "raman_active": true, "kinetic_energy": "Ge 52%, O 48%", "motion": "shifts GeO₄ groups"}, {"frequency_cm-1": 163, "symmetry": "B1u (∥ c)", "relative_intensity": 3, "raman_active": false, "kinetic_energy": "O 84%", "motion": "turns GeO₄ groups"}, {"frequency_cm-1": 185, "symmetry": "B2u (∥ b)", "relative_intensity": 0, "raman_active": false, "kinetic_energy": "O 88%", "motion": "turns GeO₄ groups"}, {"frequency_cm-1": 210, "symmetry": "Ag", "relative_intensity": null, "raman_active": true, "kinetic_energy": "O 100%", "motion": "bends GeO₄ groups"}, {"frequency_cm-1": 243, "symmetry": "B3u (∥ a)", "relative_intensity": 17, "raman_active": false, "kinetic_energy": "O 75%, Ge 25%", "motion": "bends GeO₄ groups"}, {"frequency_cm-1": 256, "symmetry": "Au", "relative_intensity": null, "raman_active": false, "kinetic_energy": "O 100%", "motion": "bends GeO₄ groups"}, {"frequency_cm-1": 269, "symmetry": "B1u (∥ c)", "relative_intensity": 3, "raman_active": false, "kinetic_energy": "Ge 59%, O 26%"}, {"frequency_cm-1": 294, "symmetry": "B1g", "relative_intensity": null, "raman_active": true, "kinetic_energy": "Ge 57%, O 24%, Hg 20%"}, {"frequency_cm-1": 300, "symmetry": "B3g", "relative_intensity": null, "raman_active": true, "kinetic_energy": "O 89%", "motion": "bends GeO₄ groups"}, {"frequency_cm-1": 357, "symmetry": "Ag", "relative_intensity": null, "raman_active": true, "kinetic_energy": "O 100%", "motion": "bends GeO₄ groups"}, {"frequency_cm-1": 405, "symmetry": "B3u (∥ a)", "relative_intensity": 2, "raman_active": false, "kinetic_energy": "O 65%, Ge 19%, Hg 16%", "motion": "turns GeO₄ groups"}, {"frequency_cm-1": 422, "symmetry": "B2u (∥ b)", "relative_intensity": 37, "raman_active": false, "kinetic_energy": "O 73%, Ge 27%", "motion": "bends GeO₄ groups"}, {"frequency_cm-1": 423, "symmetry": "B3g", "relative_intensity": null, "raman_active": true, "kinetic_energy": "O 72%, Ge 16%", "motion": "turns GeO₄ groups"}, {"frequency_cm-1": 436, "symmetry": "B1u (∥ c)", "relative_intensity": 28, "raman_active": false, "kinetic_energy": "O 88%", "motion": "stretches Hg–O"}, {"frequency_cm-1": 445, "symmetry": "B1g", "relative_intensity": null, "raman_active": true, "kinetic_energy": "O 92%", "motion": "bends GeO₄ groups"}, {"frequency_cm-1": 453, "symmetry": "Au", "relative_intensity": null, "raman_active": false, "kinetic_energy": "O 100%", "motion": "bends GeO₄ groups"}, {"frequency_cm-1": 455, "symmetry": "B2g", "relative_intensity": null, "raman_active": true, "kinetic_energy": "O 77%, Ge 23%", "motion": "bends GeO₄ groups"}, {"frequency_cm-1": 706, "symmetry": "B1u (∥ c)", "relative_intensity": 100, "raman_active": false, "kinetic_energy": "O 86%", "motion": "stretches Ge–O antisymmetrically"}, {"frequency_cm-1": 714, "symmetry": "B3u (∥ a)", "relative_intensity": 57, "raman_active": false, "kinetic_energy": "O 86%", "motion": "stretches Ge–O antisymmetrically"}, {"frequency_cm-1": 719, "symmetry": "B3g", "relative_intensity": null, "raman_active": true, "kinetic_energy": "O 88%", "motion": "stretches Ge–O antisymmetrically"}, {"frequency_cm-1": 724, "symmetry": "B1g", "relative_intensity": null, "raman_active": true, "kinetic_energy": "O 86%", "motion": "stretches Ge–O antisymmetrically"}, {"frequency_cm-1": 744, "symmetry": "B2u (∥ b)", "relative_intensity": 18, "raman_active": false, "kinetic_energy": "O 85%", "motion": "stretches Ge–O antisymmetrically"}, {"frequency_cm-1": 778, "symmetry": "Au", "relative_intensity": null, "raman_active": false, "kinetic_energy": "O 100%", "motion": "stretches Ge–O symmetrically"}, {"frequency_cm-1": 780, "symmetry": "B2g", "relative_intensity": null, "raman_active": true, "kinetic_energy": "O 86%", "motion": "stretches Ge–O antisymmetrically"}, {"frequency_cm-1": 782, "symmetry": "Ag", "relative_intensity": null, "raman_active": true, "kinetic_energy": "O 100%", "motion": "stretches Ge–O symmetrically"}]}, "ground_state": {"method": "r²SCAN", "program": "dft", "energy_above_hull_meV_per_atom": 2, "magnetic_order": "none"}, "notes_on_the_results": {"notes": ["The Born charges, as means over directions and each element's atoms, are 2.25 for Hg, 3.46 for Ge and −1.99 for O. A line's dipole needn't follow from the mean Born charges, since their principal values run from 1.71 to 3.01 for Hg and from −2.89 to −1.33 for O."]}, "run_times": {"this_property": ["r²SCAN DFPT Γ-point phonons, permittivity and Born charges with their ground state (14 atoms, 72 k-points, further k-points of its own for the field's response): 67 s on 16 vCPUs (AMD EPYC)."]}}